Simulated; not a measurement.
{"formula": "BaPbHgO2I2", "space_group": "Cm", "property": "electric field gradients and quadrupole couplings", "method": {"name": "r²SCAN+rVV10", "program": "dft", "known_error": "These runs use's own PAW data, which differ from the ground state's."}, "notes": ["The gradients are for atoms at rest. Vzz is the tensor's principal value of largest size. A coupling is the size of eQVzz/h, for the isotope's tabulated quadrupole moment Q (Stone, IAEA, INDC(NDS)-0833, 2021). A site's number counts its element's sites in the structure's order.", "Spin–orbit coupling is left out, which can move the gradients at and beside Pb, Hg and I. In our tests it moved some heavy elements' by next to nothing, and Bi's in Bi₂Se₃ by over half.", "We haven't compared a gradient at Pb and Hg with measurement, so the known error doesn't cover it.", "The remaining notes are on the crystal's structure and ground state.", "The gap in r²SCAN+rVV10 is typically 20 to 30% too narrow, by our tests.", "With spin–orbit coupling a gap in r²SCAN+rVV10 is usually too narrow, so it needn't be nearer the real one than the gap without."], "caution": "Some of these results are doubtful; see the notes after them.", "values": {"sites": {"Ba": {"Vzz_1e21_V_per_m2": 6.55, "asymmetry": 0.13, "isotope": "137Ba", "quadrupole_coupling_size_MHz": 37.4, "highest_NQR_line_MHz": 18.7}, "Pb": {"Vzz_1e21_V_per_m2": -25.4, "asymmetry": 0.99}, "Hg": {"Vzz_1e21_V_per_m2": -59.6, "asymmetry": 0.16, "Vzz_axis": "towards a neighbouring O", "isotope": "201Hg", "quadrupole_coupling_size_MHz": 557, "highest_NQR_line_MHz": 280}, "O1": {"Vzz_1e21_V_per_m2": 10.1, "asymmetry": 0.87, "isotope": "17O", "quadrupole_coupling_size_MHz": 6.22, "highest_NQR_line_MHz": 1.68}, "O2": {"Vzz_1e21_V_per_m2": 10.9, "asymmetry": 0.54, "isotope": "17O", "quadrupole_coupling_size_MHz": 6.76, "highest_NQR_line_MHz": 1.93}, "I1": {"Vzz_1e21_V_per_m2": 5.53, "asymmetry": 0.21, "isotope": "127I", "quadrupole_coupling_size_MHz": 91.9, "highest_NQR_line_MHz": 27.3}, "I2": {"Vzz_1e21_V_per_m2": 5.97, "asymmetry": 0.42, "isotope": "127I", "quadrupole_coupling_size_MHz": 99.4, "highest_NQR_line_MHz": 28.9}}}, "structure": {"cell": {"a": 12.28, "b": 4.249, "c": 8.743, "beta": 123.39}, "sites": [["Ba", "2a", 0, 0, 0], ["Pb", "2a", 0.3866, 0, 0.562], ["Hg", "2a", 0.1844, 0, 0.7523], ["O", "2a", 0.0004, 0, 0.6968], ["O", "2a", 0.3706, 0, 0.8128], ["I", "2a", 0.6148, 0, 0.4078], ["I", "2a", 0.7647, 0, 0.1084]], "relaxed_in": "r²SCAN+rVV10", "starting_structure": "a calculated one from the Open Quantum Materials Database"}, "ground_state": {"method": "r²SCAN+rVV10", "program": "dft", "energy_above_hull_meV_per_atom": 1, "magnetic_order": "none"}, "notes_on_the_results": {"notes": ["Where the asymmetry is near 1, Vzz's sign and axis say little."]}, "run_times": {"this_property": ["r²SCAN+rVV10 single point with electric field gradients (7 atoms, 200 k-points): 14 s on 4 vCPUs (Intel Xeon)."]}}